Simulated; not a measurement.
{"formula": "Sr3Ni2Cu4P6", "space_group": "Immm", "property": "Bader charges", "method": {"name": "r²SCAN, with Bader's analysis of the density", "program": "our DFT code", "known_error": "In our tests on over 100 crystals, our DFT code's and VASP's mean charges of an element differed by 0.01 e in the median, and by about 0.3 e at most, in perchlorates, where our DFT code's match a calculation with all the electrons."}, "notes": ["Sites are numbered by element in the order of the structure's list, and are given only where an element's atoms differ by 0.05 e or more.", "A Bader charge is not an oxidation state: in a salt it's usually smaller, and in an alloy it also counts how the atoms share the space.", "Our own script averages the atoms' charges, and gives any maximum of the density on a bond between two like atoms of a non-metal or metalloid to those atoms.", "Electrons between the atoms, as in an electride, count as an atom's unless the density has a maximum there."], "values": {"mean_charges_e": {"Sr": 1.41, "Ni": 0.1, "Cu": 0.2, "P": -0.87}, "charges_of_unlike_sites_e": {"P1": -0.7, "P2": -0.95}, "mean_basin_volumes_Å3": {"Sr": 17.3, "Ni": 12.6, "Cu": 12.6, "P": 20.6}}, "structure": {"cell": {"a": 3.971, "b": 10.603, "c": 11.939}, "sites": [["Sr", "2a", 0, 0, 0], ["Sr", "4i", 0, 0, 0.3144], ["Ni", "4h", 0, 0.2231, 0.5], ["Cu", "8l", 0, 0.2621, 0.1602], ["P", "4g", 0, 0.3922, 0], ["P", "8l", 0, 0.3483, 0.3442]], "relaxed_in": "r²SCAN", "starting_structure": "a calculated one, made by putting other elements into a structure from the Materials Project or the Crystallography Open Database and relaxing it with the learned potential PET-OMat"}, "ground_state": {"method": "r²SCAN", "program": "our DFT code", "energy_above_hull_meV_per_atom": 41, "magnetic_order": "none"}, "run_times": {"this_property": ["Our DFT code, r²SCAN single point with Bader charges (15 atoms, 375 k-points): 22 s on 16 vCPUs (AMD EPYC)."]}}